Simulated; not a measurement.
{"formula": "BaVOF4", "space_group": "Pca2_1", "property": "spontaneous polarisation and its reversal", "method": {"name": "r²SCAN+U (U = 1 eV on V), with a search for a non-polar structure from which the Berry phase could be followed, at 0 K", "program": "The DFT code, with our own scripts for that search", "known_error": "The error of these figures isn't known, since our tests against measurement counted no such run."}, "notes": ["References were sought only in the crystal's primitive cell. An antipolar order that needs a larger cell wasn't tried, and could lie far lower, even below the crystal.", "The remaining notes are on the crystal's structure and ground state.", "In our tests on five chlorides and bromides, the gap in r²SCAN with a U was up to 1.5 eV too narrow. We have tested no fluoride, whose gap may be several eV too narrow.", "r²SCAN+U can choose the wrong magnetic order, or give one to a crystal that really has none.", "A U can give moments to a compound with one d electron that really has none, as it does the metal SrVO₃, and VO₂, whose ions really pair."], "caution": "Some of these results are doubtful; see the notes after them.", "structure": {"cell": {"a": 13.657, "b": 5.195, "c": 5.451}, "sites": [["Ba", "4a", 0.0951, 0.2382, 0], ["V", "4a", 0.1747, 0.7993, 0.4964], ["O", "4a", 0.2466, 0.9277, 0.2707], ["F", "4a", 0.0801, 0.6618, 0.2727], ["F", "4a", 0.0824, 0.684, 0.7476], ["F", "4a", 0.0865, 0.0901, 0.5058], ["F", "4a", 0.2326, 0.4775, 0.5287]], "relaxed_in": "r²SCAN+U (U = 1 eV on V)", "starting_structure": "a guess, made by putting other elements into another crystal's structure, and relaxing or resizing it with learned potentials"}, "values": {"spontaneous_polarisation_μC_per_cm2": null, "switching_barrier_upper_bound_meV_per_atom": null, "polar_well_depth_upper_bound_meV_per_atom": null, "ideal_switching_field_upper_bound_MV_per_cm": null}, "ground_state": {"method": "r²SCAN+U", "program": "dft", "energy_above_hull_meV_per_atom": 0, "magnetic_order": "ferromagnetic", "kind_of_order_is_decided_in_this_method": false}, "notes_on_the_results": {"notes": ["Those differ slightly, which adds to the error of any difference between the runs, and can by itself fail a check.", "No polarisation or barrier is given. The reference is a non-polar structure halfway to the reversed crystal, but its band edges couldn't be found. Each atom is taken straight to a nearby place of its kind in the reversed copy, so routes on which a group turns far, and most on which layers slide, aren't tried.", "Relaxed with its symmetry held, the reference has space group Pbcm, and came out 17.1 meV per atom above the crystal.", "With its own axes and origin, it has a = 5.063 Å, b = 13.723 Å and c = 5.5 Å, with Ba at 4d (0.2458, 0.0933, 0.25), V at 4d (0.1776, 0.8236, 0.25), O at 4c (0.9429, 0.25, 0), F at 4d (0.1127, 0.4101, 0.25), F at 4d (0.4953, 0.2661, 0.25) and F at 8e (0.3091, 0.5813, 0.5118).", "This reference did relax, but we give no depth for the polar well where a calculation on its route failed or is in doubt.", "With a U this crystal's electrons have several states, which weren't searched again in the reference. That could therefore lie lower, so its energy, the well's depth and the field aren't given as values. Where a reference slides back into the crystal, it is relaxed again from a symmetric filling of the orbitals, which can leave it tens of meV per atom too high.", "The remaining notes are on the crystal's structure and ground state.", "The magnetic order is undecided, since the lowest states are too close to rank with confidence."]}, "run_times": {"this_property": ["r²SCAN+U relaxation, 3 runs (28 atoms, spin-polarised): from 13 s (60 k-points, 2 steps) to 64 s (36 k-points, 10 steps) on 16 vCPUs, summing to 96 s.", "r²SCAN+U single point, 2 runs (28 atoms, 100 k-points, spin-polarised): 16 to 61 s each on 16 vCPUs.", "r²SCAN+U single point with band energies, 2 runs (28 atoms, 100 k-points, bands at 86 k-points, spin-polarised): 68 to 70 s each on 16 vCPUs (AMD EPYC).", "r²SCAN+U single point with band energies, 2 runs (28 atoms, 100 k-points, bands at 86 k-points, spin-polarised): 1.7 to 7.3 min each on 16 vCPUs.", "Together these used 3.8 vCPU-hours."]}}